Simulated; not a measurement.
{"formula": "Mn3Ge", "space_group": "Pmmn", "property": "Raman spectrum", "method": {"name": "harmonic modes at Γ, from force constants by displacements in r²SCAN", "program": "The DFT code, with our own scripts for the modes and their symmetries", "known_error": "In our tests on 8 metals, half of 23 measured Raman lines were met within 2.1%, but three were 13 to 15% off."}, "notes": ["Only a few kinds of bond are examined in naming a mode's motion, so it may also stretch others.", "The lines' areas aren't calculated.", "Scattering by magnons is left out.", "The k-points can move a metal's low modes far: in our tests a denser mesh raised one by half in one metal, and made a large imaginary one real in another.", "The remaining notes are on the crystal's structure and ground state.", "r²SCAN can give a metal moments that are too large, or that the real one lacks, and can choose the wrong order.", "r²SCAN's large moments on Mn made several metals' volumes over 5% too large in our tests."], "caution": "Some of these results are doubtful; see the notes after them.", "values": {"lines_allowed_by_symmetry": 12, "strongest_line_cm-1": null, "strongest_line_percent_of_area": null, "strongest_line_efficiency_1e-9_per_cm_per_sr": null, "total_efficiency_1e-9_per_cm_per_sr": null, "lines": [{"frequency_cm-1": 99, "symmetry": "B3g", "kinetic_energy_and_motion": "Mn 97%"}, {"frequency_cm-1": 114, "symmetry": "Ag", "kinetic_energy_and_motion": "Mn 73%, Ge 27%"}, {"frequency_cm-1": 122, "symmetry": "B3g", "kinetic_energy_and_motion": "Mn 58%, Ge 42%"}, {"frequency_cm-1": 123, "symmetry": "B2g", "kinetic_energy_and_motion": "Mn 63%, Ge 37%"}, {"frequency_cm-1": 151, "symmetry": "B2g", "kinetic_energy_and_motion": "Mn 57%, Ge 43%"}, {"frequency_cm-1": 162, "symmetry": "Ag", "kinetic_energy_and_motion": "Mn 50%, Ge 50%"}, {"frequency_cm-1": 189, "symmetry": "B3g", "kinetic_energy_and_motion": "Mn 81%, Ge 19%"}, {"frequency_cm-1": 223, "symmetry": "B1g", "kinetic_energy_and_motion": "Mn 100%"}, {"frequency_cm-1": 237, "symmetry": "Ag", "kinetic_energy_and_motion": "Mn 98%"}, {"frequency_cm-1": 238, "symmetry": "B3g", "kinetic_energy_and_motion": "Mn 64%, Ge 36%; stretches Mn–Ge"}, {"frequency_cm-1": 255, "symmetry": "Ag", "kinetic_energy_and_motion": "Mn 79%, Ge 21%; stretches Mn–Ge"}, {"frequency_cm-1": 260, "symmetry": "B2g", "kinetic_energy_and_motion": "Mn 80%, Ge 20%; stretches Mn–Ge"}], "optical_modes_by_where_symmetry_allows_them": {"Raman": "4Ag + B1g + 3B2g + 4B3g", "infrared": "3B1u + 3B2u + 2B3u", "neither Raman nor infrared": "Au"}}, "structure": {"origin_choice": 2, "cell": {"a": 4.453, "b": 5.31, "c": 4.614}, "sites": [["Mn", "2a", 0.25, 0.25, 0.174], ["Mn", "4e", 0.25, 0.5011, 0.6777], ["Ge", "2b", 0.25, 0.75, 0.186]], "relaxed_in": "r²SCAN", "starting_structure": "a guess, made by putting other elements into a known structure and scaling its cell"}, "ground_state": {"method": "r²SCAN", "program": "dft", "energy_above_hull_meV_per_atom": 24, "magnetic_order": "ferrimagnetic"}, "notes_on_the_results": {"notes": ["In r²SCAN the crystal has no gap, so any laser would be in resonance.", "A separate calculation of its harmonic spectrum, by frozen waves, found no imaginary mode at its own wavevectors.", "The remaining notes are on the crystal's structure and ground state.", "Another structure of this formula, one from our own calculations in space group I4/mmm, lies 17 meV per atom below the crystal."]}, "run_times": {"this_property": ["r²SCAN finite-difference Γ-point phonons with their ground state (8 atoms, 784 k-points, spin-polarised): 6.3 min on 16 vCPUs (Intel Xeon)."]}}